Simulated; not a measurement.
{"formula": "Ag2Cr3TaS8", "space_group": "P1", "property": "effective masses", "method": {"name": "r²SCAN without spin–orbit coupling or phonons, as the bare bands' conductivity masses, averaged over each edge's carriers at 300 K", "program": "The DFT code and BoltzTraP2 26.3.1"}, "notes": ["A carrier's mass is the harmonic mean over directions.", "The distance to the next band is the least at one k-point, among the states within 0.1 eV of the edge.", "Spin–orbit coupling on its heavy atoms can change the masses markedly.", "The moments are held in their order, which a real crystal may have lost at 300 K. Another order, even of nearly the same energy, can halve or double a heavy mass.", "Values are capped at 50 mₑ. A heavier mass is only rough, and the interpolation's noise can make it far too light.", "The remaining notes are on the crystal's structure and ground state.", "r²SCAN can choose the wrong magnetic order, or give one to a crystal that really has none."], "caution": "Some of these results are doubtful; see the notes after them.", "values": {"electron_mass_mₑ": 4.5, "electron_masses_by_direction_mₑ": {"along b": 1.6, "at 2° from a": 28, "normal to the ab plane": "over 50"}, "electron_density_of_states_mass_mₑ": 6.6, "effective_density_of_conduction_states_at_300_K_per_cm3": 4.2e+20, "distance_to_the_next_conduction_band_of_its_spin_eV": 0.07, "hole_mass_mₑ": 2.2, "hole_masses_by_direction_mₑ": {"at 8° from [110]": 1.1, "at 16° from [1−10]": 2.4, "normal to the ab plane": 31}, "hole_density_of_states_mass_mₑ": 2.7, "effective_density_of_valence_states_at_300_K_per_cm3": 1.1e+20, "distance_to_the_next_valence_band_of_its_spin_eV": 0.03}, "structure": {"cell": {"a": 6.041, "b": 6.917, "c": 14.213, "alpha": 81.85, "beta": 86.33, "gamma": 89.64}, "sites": [["Ag", "1a", 0, 0, 0], ["Ag", "1a", 0.0706, 0.5586, 0.9934], ["Ag", "1a", 0.261, 0.8798, 0.479], ["Ag", "1a", 0.7626, 0.6725, 0.4789], ["Cr", "1a", 0.3855, 0.6013, 0.7364], ["Cr", "1a", 0.4749, 0.7097, 0.2203], ["Cr", "1a", 0.8823, 0.861, 0.7361], ["Cr", "1a", 0.8913, 0.3488, 0.7357], ["Cr", "1a", 0.9662, -0.0295, 0.2211], ["Cr", "1a", 0.9756, 0.4557, 0.2231], ["Ta", "1a", 0.4293, 0.1238, 0.7385], ["Ta", "1a", 0.5033, 0.2367, 0.2201], ["S", "1a", 0.0361, 0.5784, 0.8257], ["S", "1a", 0.0472, 0.0767, 0.8298], ["S", "1a", 0.152, 0.7376, 0.1306], ["S", "1a", 0.1601, 0.2438, 0.1226], ["S", "1a", 0.233, 0.8788, 0.6454], ["S", "1a", 0.2328, 0.3808, 0.64], ["S", "1a", 0.2889, 0.4353, 0.3187], ["S", "1a", 0.2916, 0.9348, 0.3105], ["S", "1a", 0.5386, 0.8237, 0.8334], ["S", "1a", 0.5504, 0.331, 0.8404], ["S", "1a", 0.6501, -0.0109, 0.1232], ["S", "1a", 0.6646, 0.4994, 0.117], ["S", "1a", 0.734, 0.6318, 0.6464], ["S", "1a", 0.7434, 0.1374, 0.6313], ["S", "1a", 0.7926, 0.6893, 0.3114], ["S", "1a", 0.7933, 0.1841, 0.3251]], "relaxed_in": "r²SCAN", "starting_structure": "a calculated one from the Alexandria database"}, "ground_state": {"method": "r²SCAN", "program": "dft", "energy_above_hull_meV_per_atom": 8, "magnetic_order": "antiferromagnetic"}, "notes_on_the_results": {"notes": ["Electrons: 1.61 mₑ along b, 28.5 at 2° from a and 88 normal to the ab plane, with a harmonic mean of 4.49. Their density-of-states mass, with all bands and valleys, is 6.58 mₑ. At the edge's own wavevector, the next band of its spin lies 0.12 eV higher. Among the states within 0.1 eV of the edge, that vertical distance falls to about 0.07 eV.", "The magnetic cell is twice as large as the crystal's primitive cell. That folds the bands, so the next band can be the same one, brought from another wavevector.", "The remaining notes are on the crystal's structure and ground state.", "The crystal's relaxation moved far from the starting structure.", "The crystal lies 8 meV per atom above another structure of this formula, one from the Materials Project in space group Pmna.", "Without a U, the gap in r²SCAN of a compound with moments on an open d shell can be several times too narrow."], "on_the_method": {"known_error": "We have no test on magnets or on bands as narrow as its electrons', whose masses depend strongly on the functional, and whose real carriers often hop as small polarons."}}, "run_times": {"this_property": ["r²SCAN single point with band energies, 12 runs (56 atoms, 32 k-points, spin-polarised): from 2.8 min (bands at 1 k-point) to 18 min (bands at 108 k-points) on 16 vCPUs, summing to 2.4 h.", "BoltzTraP2, band interpolation and Boltzmann transport (56 atoms, 26 bands, 489 irreducible k-points): 6 s on 4 vCPUs (Intel Xeon).", "Together these used 38 vCPU-hours."]}}